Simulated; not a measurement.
{"formula": "Sc2MgZn2", "space_group": "P4/mbm", "property": "optical response and colour of a metal", "method": {"name": "r²SCAN", "program": "dft", "known_error": "In our tests on 21 metals, its reflectance near 633 nm missed the measured one by 4 percentage points in the median, but by 19 to 28 in copper, TiN and AuAl₂, and in an earlier test by 38 in VN."}, "notes": ["The spectrum is that of independent particles, without local fields or spin–orbit coupling. The free electrons' damping isn't calculated, but taken as 0.1 eV. The transitions between bands are smeared by 0.1 eV, and their lifetimes, which would smooth peaks and dips, are left out.", "A reflectance is a flat surface's at normal incidence, and the colour is that of its mirror reflection in daylight. They and ε are means over polarisations. The film is free-standing and has that mean ε, and the sunlight is AM1.5G. The sphere is far smaller than the wavelength, and a value for a range is a mean over photon energy. The dip is the lowest clear local minimum from 390 to 750 nm, and its place is only rough.", "The lowest plasmon is taken as the first energy at which ε₁ rises through zero with an ε₂ under 2, or under 5 if that zero is sharp. The strongest peak of energy loss can lie far higher."], "structure": {"cell": {"a": 7.388, "c": 3.595}, "sites": [["Sc", "4g", 0.1673, 0.6673, 0], ["Mg", "2b", 0, 0, 0.5], ["Zn", "4h", 0.3732, 0.8732, 0.5]], "relaxed_in": "r²SCAN", "starting_structure": "a calculated one from the Alexandria database"}, "values": {"unscreened_plasma_energy_of_free_electrons_eV": 3.53, "least_unscreened_plasma_energy_over_polarisations_eV": 2.68, "polarisation_of_plasmon_and_onset": "along c", "lowest_plasmon_eV": 3.38, "interband_onset_eV": null, "width_of_clear_window_above_plasmon_eV": 0.0, "reflectance_percent": {"450 nm": 48, "550 nm": 67, "633 nm": 57, "650 nm": 55}, "permittivity_at_633_nm": {"ε1": -4.4, "ε2": 19}, "dip_in_reflectance": {"wavelength_nm": 660, "reflectance_percent": 54}, "interband_ε2": {"0.5 eV": 88, "0.75 eV": 62, "1 eV": 34, "1.25 eV": 22, "1.5 eV": 18, "2 eV": 20, "3 eV": 6.1, "5 eV": 10}, "plasmonic_quality_−ε1/ε2_at_633_nm": 0.23, "colour_CIELAB": {"L*": 84, "a*": -8, "b*": 12, "C*": 15}, "sunlight_absorbed_by_an_opaque_piece_percent": 37, "daylight_through_a_10_nm_film_percent": 31, "width_of_hyperbolic_range_eV": 0.0, "absorption_of_a_small_sphere_in_water_um2_per_um3": {"400 to 700 nm": 28, "700 to 1350 nm": 6.5}, "mean_interband_ε2_from_800_to_2500_nm": 41}, "ground_state": {"method": "r²SCAN", "program": "dft", "energy_above_hull_meV_per_atom": 16, "magnetic_order": "none"}, "notes_on_the_results": {"notes": ["The free electrons' plasma energy is 3.53 eV (2.7 across c and 4.8 along c). The plasmon is given for light polarised along c, where the crystal conducts best. That polarisation's ε₁ first rises through zero at 1.81 eV, but with an ε₂ of 9.2 that is too damped to count as a plasmon. The lowest zero that is sharp, or has little loss, is the plasmon at 3.38 eV. By axis, the lowest plasmons are: none under 8 eV (a zero at 0.27 eV is too damped) across c and 3.38 eV (a zero at 1.81 eV is too damped) along c.", "Up to 8 eV, the mean ε₂ of the transitions between bands has a local peak of 14 at 5.2 eV. For light polarised along c, the ε₂ of the transitions between bands is already over 1 at 0.3 eV, the lowest energy that is looked at, so no onset is given. It is over 1 at the plasmon, so no clear window, in which it would stay under 1, opens there.", "At 633 nm, by axis, ε is −8.2 + 22i across c and 3.3 + 14i along c. Depending on the polarisation, it reflects 63% across c and 45% along c, a contrast of 18 points.", "Between 0.5 and 5 eV, a small sphere of it in water absorbs with its most prominent peak at 3.20 eV, where its cross-section for each volume is 59 μm² per μm³ and ε is −2.5 + 4.1i for the polarisation that absorbs most. The sphere's plasmon needs ε₁ near −3.5 and a small ε₂.", "From 3.39 eV to 3.76 eV, ε₁ is negative for one polarisation and positive for another, and that is the widest of several such stretches. But to count as hyperbolic it has to be larger in size than ε₂ in both, and no such range is 0.05 eV wide. Within that stretch it comes nearest at 3.43 eV, where ε is −0.66 + 5.8i across c and 0.53 + 4.1i along c."]}, "run_times": {"this_property": ["r²SCAN single point with independent-particle optics (10 atoms, 300 k-points, 150-point k-mesh for the optics, 135 bands, k·p interpolation between the k-points): 59 s on 4 vCPUs (AMD EPYC)."]}}